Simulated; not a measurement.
{"formula": "CaAu3Sn", "space_group": "P4/nmm", "property": "Bader charges", "method": {"name": "r²SCAN, with Bader's analysis of the density", "program": "our DFT code", "known_error": "In our tests on over 100 crystals, our DFT code's and VASP's mean charges of an element differed by 0.01 e in the median, and by about 0.3 e at most, in perchlorates, where our DFT code's match a calculation with all the electrons."}, "notes": ["Sites are numbered by element in the order of the structure's list, and are given only where an element's atoms differ by 0.05 e or more.", "A Bader charge is not an oxidation state: in a salt it's usually smaller, and in an alloy it also counts how the atoms share the space.", "Our own script averages the atoms' charges, and gives any maximum of the density on a bond between two like atoms of a non-metal or metalloid to those atoms.", "Electrons between the atoms, as in an electride, count as an atom's unless the density has a maximum there.", "The values leave out spin–orbit coupling."], "values": {"mean_charges_e": {"Ca": 1.49, "Au": -0.58, "Sn": 0.25}, "charges_of_unlike_sites_e": {"Au1": -0.76, "Au2": -0.49}, "mean_basin_volumes_Å3": {"Ca": 15.1, "Au": 25.2, "Sn": 23.5}}, "structure": {"origin_choice": 2, "cell": {"a": 6.13, "c": 6.071}, "sites": [["Ca", "2a", 0.75, 0.25, 0], ["Au", "2c", 0.25, 0.25, 0.1973], ["Au", "4e", 0, 0, 0.5], ["Sn", "2c", 0.25, 0.25, 0.7673]], "relaxed_in": "r²SCAN", "starting_structure": "a guess, made by putting other elements into a structure that a learned potential had relaxed, and scaling its cell"}, "ground_state": {"method": "r²SCAN", "program": "our DFT code", "energy_above_hull_meV_per_atom": 80, "magnetic_order": "none"}, "notes_on_the_results": {"notes": ["The remaining notes are on the crystal's structure and ground state.", "Another structure of this formula, one from Alexandria in space group P2_1/c, lies 24 meV per atom below the crystal."]}, "run_times": {"this_property": ["Our DFT code, r²SCAN single point with Bader charges (10 atoms, 392 k-points): 32 s on 4 vCPUs (Intel Xeon)."]}}